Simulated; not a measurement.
{"material": "amorphous Er₀.₆Ga₀.₄O₁.₅ on GaN", "family": "amorphous insulators on GaN and silicon carbide", "design": {"channel": "GaN", "host": "Er", "guest": "Ga", "share": 0.4, "nitrogen": 0}, "what": "one periodic stack of amorphous Er₀.₆Ga₀.₄O₁.₅ and GaN(0001), with two interfaces", "formula": "Er28Ga138H18N120O78", "method": "Quenched from the melt with the learned potential PET-MAD, and partly relaxed in r²SCAN (our DFT code) with the channel's inner planes held. The barriers use this stack's line-up, HSE06 edges for the channel, and dielectric-dependent PBE0 edges for the vibrating glass. The channel is two mirrored halves, whose backs are capped with hydrogen and face each other across a gap.", "check_against_measurements": {"summary": "Barriers for holes were compared with 18 photoemission values from three groups, mostly of simple oxides on GaN. A change of insulator within one group's values was 0.63 eV off, against 1.03 eV for predicting no change, but among the metal oxides alone it was hardly better than predicting no change. Barriers for electrons failed the same check (1.6 eV off, no better than no change), and oxynitrides, the interface's own dipole and the other properties are unchecked.", "properties": {"barrier for holes": {"bar": "missed, with an error in a change of 0.63 eV, where 0.5 was allowed and predicting no change gives 1.03", "least_change_taken_as_resolved": "0.65 eV"}}, "failed": {"barrier for electrons": "an error in a change of 1.63 eV, against a bar of 0.50 and 1.60 for predicting no change"}}, "known_limit": "Against 12 measured cases on GaN and SiC, ten of this method's conduction edges were within about 0.8 eV, as often high as low. MgO's was about 3 eV too low, and that of an oxide of Al and Ti 1.5 eV too high. So a change in the barrier for electrons between insulators was no better than predicting none. Where our DFT code holds a lanthanide's 4f shell in the core, it uses pslibrary's PAW files with an added f projector. That projector was set by agreement with VASP, so a repeat in VASP isn't wholly independent.", "caveats": ["The learned potential treated Er as Y. DFT has Er with its 4f shell in the core, so the edges leave out any 4f levels.", "By our own rule, a cell is partly crystallised if its cations' strongest Bragg peak is over half a perfect crystal's. Glassy ones have 0.15 to 0.4 of it, and some lie between.", "The hybrid's gaps of these glasses can miss those of real films by about 2 eV either way. Silica's is 9.9 eV against a measured 8.9 (Afanas'ev and Stesmans, 2000), and MgO's barriers on GaN are 2.3 eV for holes and 0.1 for electrons, against a measured 1.2 and 2.8 (Supardan and colleagues, 2019)."], "quench_ps": 13.8, "partly_crystallised": false, "strongest_bragg_peak_of_the_cations": 0.177, "barriers_ev": {"electrons": 1.059, "holes": 1.215}, "r2scan_gap_at_one_k_point_ev": 2.237, "largest_force_left_ev_angstrom": 0.09, "structure_from_learned_potential": {"lattice_angstrom": [[9.567, 5.524, 0.0], [-9.567, 5.524, 0.0], [0.0, 0.0, 47.512]], "sites_fractional": [["Ga", 0.0001, 0.5007, 0.5891], ["Ga", 0.1717, 0.833, 0.5902], ["Ga", 0.0022, 0.0039, 0.5892], ["Ga", 0.1691, 0.3353, 0.5902], ["Ga", 0.3345, 0.6681, 0.5907], ["Ga", 0.3325, 0.1663, 0.591], ["Ga", 0.5006, 0.4995, 0.5913], ["Ga", 0.6673, 0.8363, 0.5904], ["Ga", 0.5003, 0.0005, 0.5916], ["Ga", 0.6644, 0.3358, 0.589], ["Ga", 0.8365, 0.6697, 0.5905], ["Ga", 0.8386, 0.1715, 0.589], ["N", 0.1677, 0.6664, 0.5764], ["N", 0.3358, 0.0006, 0.5774], ["N", 0.1683, 0.1693, 0.5765], ["N", 0.3353, 0.5015, 0.5774], ["N", 0.5006, 0.8345, 0.577], ["N", 0.4974, 0.3339, 0.5763], ["N", 0.6673, 0.6686, 0.5778], ["N", 0.8338, 0.0018, 0.5766], ["N", 0.6685, 0.1681, 0.5776], ["N", 0.8336, 0.5022, 0.5766], ["N", 0.005, 0.8369, 0.5773], ["N", 0.0028, 0.3355, 0.5764], ["Ga", 0.1672, 0.6669, 0.5357], ["Ga", 0.3339, 0.0003, 0.5362], ["Ga", 0.1675, 0.1673, 0.5358], ["Ga", 0.3339, 0.5003, 0.5362], ["Ga", 0.4999, 0.8335, 0.5361], ["Ga", 0.4991, 0.3335, 0.5358], ["Ga", 0.6664, 0.6666, 0.5363], ["Ga", 0.8331, 0.9998, 0.5356], ["Ga", 0.6664, 0.1664, 0.5361], ["Ga", 0.8333, 0.5005, 0.5357], ["Ga", 0.0009, 0.8337, 0.536], ["Ga", 0.0007, 0.3337, 0.5354], ["N", 0.0, 0.5, 0.5224], ["N", 0.1667, 0.8333, 0.5224], ["N", 0.0, 0.0, 0.5224], ["N", 0.1667, 0.3333, 0.5224], ["N", 0.3333, 0.6667, 0.5224], ["N", 0.3333, 0.1667, 0.5224], ["N", 0.5, 0.5, 0.5224], ["N", 0.6667, 0.8333, 0.5224], ["N", 0.5, 0.0, 0.5224], ["N", 0.6667, 0.3333, 0.5224], ["N", 0.8333, 0.6667, 0.5224], ["N", 0.8333, 0.1667, 0.5224], ["Ga", 0.0, 0.5, 0.4812], ["Ga", 0.1667, 0.8333, 0.4812], ["Ga", 0.0, 0.0, 0.4812], ["Ga", 0.1667, 0.3333, 0.4812], ["Ga", 0.3333, 0.6667, 0.4812], ["Ga", 0.3333, 0.1667, 0.4812], ["Ga", 0.5, 0.5, 0.4812], ["Ga", 0.6667, 0.8333, 0.4812], ["Ga", 0.5, 0.0, 0.4812], ["Ga", 0.6667, 0.3333, 0.4812], ["Ga", 0.8333, 0.6667, 0.4812], ["Ga", 0.8333, 0.1667, 0.4812], ["N", 0.1667, 0.6667, 0.4677], ["N", 0.3333, 1.0, 0.4677], ["N", 0.1667, 0.1667, 0.4677], ["N", 0.3333, 0.5, 0.4677], ["N", 0.5, 0.8333, 0.4677], ["N", 0.5, 0.3333, 0.4677], ["N", 0.6667, 0.6667, 0.4677], ["N", 0.8333, 1.0, 0.4677], ["N", 0.6667, 0.1667, 0.4677], ["N", 0.8333, 0.5, 0.4677], ["N", 0.0, 0.8333, 0.4677], ["N", 1.0, 0.3333, 0.4677], ["Ga", 0.1667, 0.6667, 0.4265], ["Ga", 0.3333, 1.0, 0.4265], ["Ga", 0.1667, 0.1667, 0.4265], ["Ga", 0.3333, 0.5, 0.4265], ["Ga", 0.5, 0.8333, 0.4265], ["Ga", 0.5, 0.3333, 0.4265], ["Ga", 0.6667, 0.6667, 0.4265], ["Ga", 0.8333, 1.0, 0.4265], ["Ga", 0.6667, 0.1667, 0.4265], ["Ga", 0.8333, 0.5, 0.4265], ["Ga", 0.0, 0.8333, 0.4265], ["Ga", 1.0, 0.3333, 0.4265], ["N", 0.0, 0.5, 0.4131], ["N", 0.1667, 0.8333, 0.4131], ["N", 0.0, 0.0, 0.4131], ["N", 0.1667, 0.3333, 0.4131], ["N", 0.3333, 0.6667, 0.4131], ["N", 0.3333, 0.1667, 0.4131], ["N", 0.5, 0.5, 0.4131], ["N", 0.6667, 0.8333, 0.4131], ["N", 0.5, 0.0, 0.4131], ["N", 0.6667, 0.3333, 0.4131], ["N", 0.8333, 0.6667, 0.4131], ["N", 0.8333, 0.1667, 0.4131], ["Ga", 0.0, 0.5, 0.3719], ["Ga", 0.1667, 0.8333, 0.3719], ["Ga", 0.0, 0.0, 0.3719], ["Ga", 0.1667, 0.3333, 0.3719], ["Ga", 0.3333, 0.6667, 0.3719], ["Ga", 0.3333, 0.1667, 0.3719], ["Ga", 0.5, 0.5, 0.3719], ["Ga", 0.6667, 0.8333, 0.3719], ["Ga", 0.5, 0.0, 0.3719], ["Ga", 0.6667, 0.3333, 0.3719], ["Ga", 0.8333, 0.6667, 0.3719], ["Ga", 0.8333, 0.1667, 0.3719], ["N", 0.1667, 0.6667, 0.3584], ["N", 0.3333, 1.0, 0.3584], ["N", 0.1667, 0.1667, 0.3584], ["N", 0.3333, 0.5, 0.3584], ["N", 0.5, 0.8333, 0.3584], ["N", 0.5, 0.3333, 0.3584], ["N", 0.6667, 0.6667, 0.3584], ["N", 0.8333, 1.0, 0.3584], ["N", 0.6667, 0.1667, 0.3584], ["N", 0.8333, 0.5, 0.3584], ["N", 0.0, 0.8333, 0.3584], ["N", 1.0, 0.3333, 0.3584], ["H", 0.3333, 1.0, 0.3369], ["H", 0.1667, 0.1667, 0.3369], ["H", 0.3333, 0.5, 0.3369], ["H", 0.5, 0.8333, 0.3369], ["H", 0.6667, 0.6667, 0.3369], ["H", 0.6667, 0.1667, 0.3369], ["H", 0.8333, 0.5, 0.3369], ["H", 0.0, 0.8333, 0.3369], ["H", 1.0, 0.3333, 0.3369], ["Ga", 0.0001, 0.4975, 0.0002], ["Ga", 0.161, 0.8265, 0.9973], ["Ga", 0.0043, 0.9987, 0.9993], ["Ga", 0.1659, 0.3296, 0.007], ["Ga", 0.3384, 0.6683, 0.9969], ["Ga", 0.3364, 0.1678, 0.9975], ["Ga", 0.4993, 0.4955, 0.0011], ["Ga", 0.666, 0.8305, 0.0016], ["Ga", 0.4988, 0.9998, 0.9968], ["Ga", 0.6691, 0.33, 0.9991], ["Ga", 0.8282, 0.6628, 0.9999], ["Ga", 0.8293, 0.1569, 0.0009], ["N", 0.1705, 0.6647, 0.012], ["N", 0.3279, 0.9962, 0.0113], ["N", 0.1693, 0.1649, 0.014], ["N", 0.332, 0.5001, 0.0131], ["N", 0.4992, 0.8333, 0.0128], ["N", 0.502, 0.3304, 0.0134], ["N", 0.6642, 0.6633, 0.0144], ["N", 0.8354, 0.9951, 0.0142], ["N", 0.6648, 0.1618, 0.0132], ["N", 0.834, 0.4979, 0.0138], ["N", 0.9989, 0.8293, 0.0127], ["N", 0.9974, 0.3286, 0.0134], ["Ga", 0.168, 0.6674, 0.0537], ["Ga", 0.3326, 0.9992, 0.0531], ["Ga", 0.1673, 0.1643, 0.0552], ["Ga", 0.335, 0.5025, 0.0551], ["Ga", 0.4996, 0.8341, 0.054], ["Ga", 0.5004, 0.3323, 0.0542], ["Ga", 0.6672, 0.6666, 0.055], ["Ga", 0.8339, 0.9992, 0.0548], ["Ga", 0.6653, 0.1657, 0.0541], ["Ga", 0.8328, 0.4996, 0.0544], ["Ga", 0.0003, 0.8324, 0.054], ["Ga", 0.998, 0.333, 0.0554], ["N", 0.0, 0.5, 0.0681], ["N", 0.1667, 0.8333, 0.0681], ["N", 0.0, 0.0, 0.0681], ["N", 0.1667, 0.3333, 0.0681], ["N", 0.3333, 0.6667, 0.0681], ["N", 0.3333, 0.1667, 0.0681], ["N", 0.5, 0.5, 0.0681], ["N", 0.6667, 0.8333, 0.0681], ["N", 0.5, 0.0, 0.0681], ["N", 0.6667, 0.3333, 0.0681], ["N", 0.8333, 0.6667, 0.0681], ["N", 0.8333, 0.1667, 0.0681], ["Ga", 0.0, 0.5, 0.1093], ["Ga", 0.1667, 0.8333, 0.1093], ["Ga", 0.0, 0.0, 0.1093], ["Ga", 0.1667, 0.3333, 0.1093], ["Ga", 0.3333, 0.6667, 0.1093], ["Ga", 0.3333, 0.1667, 0.1093], ["Ga", 0.5, 0.5, 0.1093], ["Ga", 0.6667, 0.8333, 0.1093], ["Ga", 0.5, 0.0, 0.1093], ["Ga", 0.6667, 0.3333, 0.1093], ["Ga", 0.8333, 0.6667, 0.1093], ["Ga", 0.8333, 0.1667, 0.1093], ["N", 0.1667, 0.6667, 0.1228], ["N", 0.3333, 1.0, 0.1228], ["N", 0.1667, 0.1667, 0.1228], ["N", 0.3333, 0.5, 0.1228], ["N", 0.5, 0.8333, 0.1228], ["N", 0.5, 0.3333, 0.1228], ["N", 0.6667, 0.6667, 0.1228], ["N", 0.8333, 1.0, 0.1228], ["N", 0.6667, 0.1667, 0.1228], ["N", 0.8333, 0.5, 0.1228], ["N", 0.0, 0.8333, 0.1228], ["N", 1.0, 0.3333, 0.1228], ["Ga", 0.1667, 0.6667, 0.164], ["Ga", 0.3333, 1.0, 0.164], ["Ga", 0.1667, 0.1667, 0.164], ["Ga", 0.3333, 0.5, 0.164], ["Ga", 0.5, 0.8333, 0.164], ["Ga", 0.5, 0.3333, 0.164], ["Ga", 0.6667, 0.6667, 0.164], ["Ga", 0.8333, 1.0, 0.164], ["Ga", 0.6667, 0.1667, 0.164], ["Ga", 0.8333, 0.5, 0.164], ["Ga", 0.0, 0.8333, 0.164], ["Ga", 1.0, 0.3333, 0.164], ["N", 0.0, 0.5, 0.1775], ["N", 0.1667, 0.8333, 0.1775], ["N", 0.0, 0.0, 0.1775], ["N", 0.1667, 0.3333, 0.1775], ["N", 0.3333, 0.6667, 0.1775], ["N", 0.3333, 0.1667, 0.1775], ["N", 0.5, 0.5, 0.1775], ["N", 0.6667, 0.8333, 0.1775], ["N", 0.5, 0.0, 0.1775], ["N", 0.6667, 0.3333, 0.1775], ["N", 0.8333, 0.6667, 0.1775], ["N", 0.8333, 0.1667, 0.1775], ["Ga", 0.0, 0.5, 0.2187], ["Ga", 0.1667, 0.8333, 0.2187], ["Ga", 0.0, 0.0, 0.2187], ["Ga", 0.1667, 0.3333, 0.2187], ["Ga", 0.3333, 0.6667, 0.2187], ["Ga", 0.3333, 0.1667, 0.2187], ["Ga", 0.5, 0.5, 0.2187], ["Ga", 0.6667, 0.8333, 0.2187], ["Ga", 0.5, 0.0, 0.2187], ["Ga", 0.6667, 0.3333, 0.2187], ["Ga", 0.8333, 0.6667, 0.2187], ["Ga", 0.8333, 0.1667, 0.2187], ["N", 0.1667, 0.6667, 0.2321], ["N", 0.3333, 1.0, 0.2321], ["N", 0.1667, 0.1667, 0.2321], ["N", 0.3333, 0.5, 0.2321], ["N", 0.5, 0.8333, 0.2321], ["N", 0.5, 0.3333, 0.2321], ["N", 0.6667, 0.6667, 0.2321], ["N", 0.8333, 1.0, 0.2321], ["N", 0.6667, 0.1667, 0.2321], ["N", 0.8333, 0.5, 0.2321], ["N", 0.0, 0.8333, 0.2321], ["N", 1.0, 0.3333, 0.2321], ["H", 0.3333, 1.0, 0.2536], ["H", 0.1667, 0.1667, 0.2536], ["H", 0.3333, 0.5, 0.2536], ["H", 0.5, 0.8333, 0.2536], ["H", 0.6667, 0.6667, 0.2536], ["H", 0.6667, 0.1667, 0.2536], ["H", 0.8333, 0.5, 0.2536], ["H", 0.0, 0.8333, 0.2536], ["H", 1.0, 0.3333, 0.2536], ["Ga", 0.1498, 0.4093, 0.8862], ["Ga", 0.4693, 0.8447, 0.8548], ["O", 0.246, 0.4349, 0.706], ["O", 0.8582, 0.874, 0.8037], ["Er", 0.7923, 0.7671, 0.8882], ["Ga", 0.5407, 0.0974, 0.7], ["O", 0.9017, 0.3545, 0.6917], ["O", 0.8294, 0.0297, 0.7476], ["O", 0.695, 0.3191, 0.8485], ["O", 0.9935, 0.4975, 0.6279], ["O", 0.1319, 0.247, 0.8684], ["Er", 0.447, 0.5935, 0.727], ["O", 0.7051, 0.5225, 0.6812], ["Er", 0.9891, 0.8167, 0.8298], ["Er", 0.8857, 0.5173, 0.8683], ["O", 0.4227, 0.4491, 0.8418], ["O", 0.4019, 0.3479, 0.6778], ["O", 0.6053, 0.6348, 0.9135], ["Ga", 0.7079, 0.6054, 0.7661], ["O", 0.0006, 0.654, 0.6755], ["Er", 0.9823, 0.9805, 0.7677], ["O", 0.3919, 0.8717, 0.8877], ["O", 0.656, 0.0217, 0.6808], ["O", 0.372, 0.6843, 0.9571], ["O", 0.2292, 0.6322, 0.677], ["Er", 0.2318, 0.2241, 0.7106], ["O", 0.8275, 0.1342, 0.9624], ["Ga", 0.9588, 0.625, 0.9469], ["Er", 0.0224, 0.8581, 0.6524], ["Er", 0.8456, 0.1508, 0.7113], ["Er", 0.968, 0.525, 0.778], ["O", 0.006, 0.0183, 0.6282], ["O", 0.4166, 0.9991, 0.7681], ["O", 0.8156, 0.644, 0.9611], ["O", 0.3186, 0.6616, 0.6292], ["O", 0.8438, 0.9592, 0.9115], ["O", 0.6742, 0.8288, 0.9624], ["Er", 0.426, 0.8259, 0.6666], ["Er", 0.0868, 0.5097, 0.7114], ["Er", 0.5252, 0.1333, 0.8869], ["O", 0.3542, 0.6608, 0.8407], ["O", 0.0172, 0.7637, 0.8767], ["O", 0.0602, 0.6606, 0.7389], ["Er", 0.8705, 0.678, 0.7112], ["Ga", 0.1598, 0.613, 0.8335], ["Er", 0.2374, 0.2318, 0.8313], ["O", 0.7621, 0.6126, 0.8529], ["O", 0.4356, 0.2329, 0.8063], ["O", 0.5978, 0.777, 0.8634], ["O", 0.0116, 0.3049, 0.9111], ["Ga", 0.1313, 0.6477, 0.6467], ["O", 0.4787, 0.7563, 0.7546], ["O", 0.6716, 0.8549, 0.6301], ["O", 0.0725, 0.4912, 0.8632], ["Ga", 0.4834, 0.3023, 0.646], ["Ga", 0.6897, 0.0244, 0.6426], ["O", 0.8535, 0.1714, 0.6299], ["O", 0.1652, 0.5297, 0.798], ["Er", 0.8955, 0.1214, 0.8808], ["O", 0.4766, 0.9939, 0.9589], ["O", 0.3286, 0.5217, 0.8971], ["O", 0.518, 0.9931, 0.6304], ["O", 0.9787, 0.6006, 0.8212], ["Ga", 0.0171, 0.1727, 0.6458], ["Ga", 0.4459, 0.5879, 0.8675], ["O", 0.2787, 0.0034, 0.9052], ["Er", 0.676, 0.685, 0.656], ["Ga", 0.5256, 0.6689, 0.9447], ["Ga", 0.5563, 0.3844, 0.7027], ["Er", 0.3289, 0.8429, 0.9342], ["O", 0.8007, 0.0987, 0.8387], ["O", 0.1583, 0.3312, 0.6295], ["O", 0.6859, 0.1775, 0.7912], ["O", 0.1304, 0.0153, 0.7296], ["O", 0.0133, 0.3744, 0.7511], ["O", 0.8875, 0.9276, 0.8565], ["Er", 0.8394, 0.2995, 0.9356], ["Ga", 0.6886, 0.1687, 0.8291], ["O", 0.1335, 0.9045, 0.7867], ["Ga", 0.7543, 0.912, 0.8291], ["O", 0.6812, 0.3283, 0.9607], ["O", 0.8472, 0.6934, 0.6288], ["O", 0.621, 0.5447, 0.7298], ["O", 0.4377, 0.2496, 0.7283], ["Er", 0.6198, 0.4511, 0.935], ["O", 0.6506, 0.3446, 0.6272], ["O", 0.9929, 0.4892, 0.9615], ["O", 0.1311, 0.7826, 0.9574], ["O", 0.8637, 0.7544, 0.7527], ["O", 0.3363, 0.2008, 0.9604], ["O", 0.3251, 0.4624, 0.7629], ["O", 0.0106, 0.0143, 0.9611], ["O", 0.2048, 0.0256, 0.8453], ["Er", 0.6076, 0.4465, 0.8254], ["O", 0.3321, 0.1636, 0.6292], ["O", 0.8602, 0.8172, 0.6824], ["O", 0.4981, 0.4937, 0.6307], ["O", 0.479, 0.2906, 0.9039], ["O", 0.4985, 0.6779, 0.6809], ["O", 0.5887, 0.8647, 0.8089], ["Er", 0.2275, 0.8961, 0.7425], ["O", 0.5805, 0.252, 0.6786], ["Ga", 0.144, 0.3704, 0.7755], ["Er", 0.6249, 0.9768, 0.7671], ["Er", 0.3343, 0.9968, 0.811], ["Ga", 0.2078, 0.8897, 0.8735], ["O", 0.0305, 0.1631, 0.6838], ["Er", 0.8178, 0.4307, 0.6592], ["Ga", 0.8407, 0.9822, 0.949], ["O", 0.739, 0.4586, 0.7766], ["O", 0.7243, 0.1719, 0.8985], ["O", 0.5103, 0.0277, 0.843], ["O", 0.4972, 0.5081, 0.9629], ["O", 0.8512, 0.5194, 0.9147], ["O", 0.1754, 0.8172, 0.6296], ["Er", 0.4288, 0.6401, 0.7962], ["Er", 0.3162, 0.4884, 0.6591], ["O", 0.1141, 0.2074, 0.7919], ["Er", 0.5574, 0.2382, 0.7657], ["Er", 0.2647, 0.1792, 0.9207], ["O", 0.5948, 0.5908, 0.7942], ["O", 0.229, 0.8067, 0.8387], ["O", 0.3713, 0.9353, 0.7003], ["O", 0.6515, 0.1467, 0.7315]]}, "structure_after_r2scan": {"lattice_angstrom": [[9.567, 5.524, 0.0], [-9.567, 5.524, 0.0], [0.0, 0.0, 47.512]], "sites_fractional": [["Ga", 0.9964, 0.5001, 0.5901], ["Ga", 0.1684, 0.8333, 0.5908], ["Ga", 0.0004, 0.0049, 0.59], ["Ga", 0.1671, 0.3358, 0.5912], ["Ga", 0.3315, 0.6683, 0.5915], ["Ga", 0.3308, 0.1671, 0.5917], ["Ga", 0.4977, 0.5003, 0.592], ["Ga", 0.6653, 0.8365, 0.5909], ["Ga", 0.4971, 0.9997, 0.5919], ["Ga", 0.6618, 0.3363, 0.5902], ["Ga", 0.8319, 0.6687, 0.591], ["Ga", 0.8358, 0.1712, 0.5897], ["N", 0.1645, 0.6661, 0.577], ["N", 0.333, 0.0006, 0.5778], ["N", 0.1664, 0.17, 0.577], ["N", 0.3327, 0.502, 0.578], ["N", 0.4982, 0.8341, 0.5774], ["N", 0.4958, 0.335, 0.5768], ["N", 0.6643, 0.6686, 0.578], ["N", 0.8321, 0.0022, 0.577], ["N", 0.6659, 0.1684, 0.5782], ["N", 0.8309, 0.5021, 0.577], ["N", 0.0014, 0.8366, 0.5779], ["N", 0.0006, 0.3357, 0.5771], ["Ga", 0.1667, 0.6667, 0.536], ["Ga", 0.3336, 0.0003, 0.5364], ["Ga", 0.1672, 0.1675, 0.5361], ["Ga", 0.3335, 0.5003, 0.5365], ["Ga", 0.4995, 0.8333, 0.5363], ["Ga", 0.499, 0.3337, 0.5361], ["Ga", 0.6659, 0.6666, 0.5365], ["Ga", 0.8331, 0.9999, 0.5358], ["Ga", 0.6661, 0.1667, 0.5364], ["Ga", 0.833, 0.5004, 0.536], ["Ga", 0.0004, 0.8337, 0.5363], ["Ga", 0.0006, 0.3338, 0.5359], ["N", 0.0, 0.5, 0.5224], ["N", 0.1667, 0.8333, 0.5224], ["N", 0.0, 0.0, 0.5224], ["N", 0.1667, 0.3333, 0.5224], ["N", 0.3333, 0.6667, 0.5224], ["N", 0.3333, 0.1667, 0.5224], ["N", 0.5, 0.5, 0.5224], ["N", 0.6667, 0.8333, 0.5224], ["N", 0.5, 0.0, 0.5224], ["N", 0.6667, 0.3333, 0.5224], ["N", 0.8333, 0.6667, 0.5224], ["N", 0.8333, 0.1667, 0.5224], ["Ga", 0.0, 0.5, 0.4812], ["Ga", 0.1667, 0.8333, 0.4812], ["Ga", 0.0, 0.0, 0.4812], ["Ga", 0.1667, 0.3333, 0.4812], ["Ga", 0.3333, 0.6667, 0.4812], ["Ga", 0.3333, 0.1667, 0.4812], ["Ga", 0.5, 0.5, 0.4812], ["Ga", 0.6667, 0.8333, 0.4812], ["Ga", 0.5, 0.0, 0.4812], ["Ga", 0.6667, 0.3333, 0.4812], ["Ga", 0.8333, 0.6667, 0.4812], ["Ga", 0.8333, 0.1667, 0.4812], ["N", 0.1667, 0.6667, 0.4677], ["N", 0.3333, 1.0, 0.4677], ["N", 0.1667, 0.1667, 0.4677], ["N", 0.3333, 0.5, 0.4677], ["N", 0.5, 0.8333, 0.4677], ["N", 0.5, 0.3333, 0.4677], ["N", 0.6667, 0.6667, 0.4677], ["N", 0.8333, 1.0, 0.4677], ["N", 0.6667, 0.1667, 0.4677], ["N", 0.8333, 0.5, 0.4677], ["N", 0.0, 0.8333, 0.4677], ["N", 1.0, 0.3333, 0.4677], ["Ga", 0.1667, 0.6667, 0.4265], ["Ga", 0.3333, 1.0, 0.4265], ["Ga", 0.1667, 0.1667, 0.4265], ["Ga", 0.3333, 0.5, 0.4265], ["Ga", 0.5, 0.8333, 0.4265], ["Ga", 0.5, 0.3333, 0.4265], ["Ga", 0.6667, 0.6667, 0.4265], ["Ga", 0.8333, 1.0, 0.4265], ["Ga", 0.6667, 0.1667, 0.4265], ["Ga", 0.8333, 0.5, 0.4265], ["Ga", 0.0, 0.8333, 0.4265], ["Ga", 1.0, 0.3333, 0.4265], ["N", 0.0, 0.5, 0.4131], ["N", 0.1667, 0.8333, 0.4131], ["N", 0.0, 0.0, 0.4131], ["N", 0.1667, 0.3333, 0.4131], ["N", 0.3333, 0.6667, 0.4131], ["N", 0.3333, 0.1667, 0.4131], ["N", 0.5, 0.5, 0.4131], ["N", 0.6667, 0.8333, 0.4131], ["N", 0.5, 0.0, 0.4131], ["N", 0.6667, 0.3333, 0.4131], ["N", 0.8333, 0.6667, 0.4131], ["N", 0.8333, 0.1667, 0.4131], ["Ga", 0.0, 0.5, 0.3719], ["Ga", 0.1667, 0.8333, 0.3719], ["Ga", 0.0, 0.0, 0.3719], ["Ga", 0.1667, 0.3333, 0.3719], ["Ga", 0.3333, 0.6667, 0.3719], ["Ga", 0.3333, 0.1667, 0.3719], ["Ga", 0.5, 0.5, 0.3719], ["Ga", 0.6667, 0.8333, 0.3719], ["Ga", 0.5, 0.0, 0.3719], ["Ga", 0.6667, 0.3333, 0.3719], ["Ga", 0.8333, 0.6667, 0.3719], ["Ga", 0.8333, 0.1667, 0.3719], ["N", 0.1667, 0.6667, 0.3584], ["N", 0.3333, 1.0, 0.3584], ["N", 0.1667, 0.1667, 0.3584], ["N", 0.3333, 0.5, 0.3584], ["N", 0.5, 0.8333, 0.3584], ["N", 0.5, 0.3333, 0.3584], ["N", 0.6667, 0.6667, 0.3584], ["N", 0.8333, 1.0, 0.3584], ["N", 0.6667, 0.1667, 0.3584], ["N", 0.8333, 0.5, 0.3584], ["N", 0.0, 0.8333, 0.3584], ["N", 1.0, 0.3333, 0.3584], ["H", 0.3333, 1.0, 0.3369], ["H", 0.1667, 0.1667, 0.3369], ["H", 0.3333, 0.5, 0.3369], ["H", 0.5, 0.8333, 0.3369], ["H", 0.6667, 0.6667, 0.3369], ["H", 0.6667, 0.1667, 0.3369], ["H", 0.8333, 0.5, 0.3369], ["H", 0.0, 0.8333, 0.3369], ["H", 1.0, 0.3333, 0.3369], ["Ga", 0.0016, 0.4995, 0.9998], ["Ga", 0.1635, 0.828, 0.9966], ["Ga", 0.0052, 0.0005, 0.9986], ["Ga", 0.167, 0.3304, 0.0065], ["Ga", 0.3405, 0.6688, 0.997], ["Ga", 0.3368, 0.1669, 0.9993], ["Ga", 0.5017, 0.496, 0.0005], ["Ga", 0.6685, 0.8327, 0.0011], ["Ga", 0.4984, 0.9995, 0.9966], ["Ga", 0.6706, 0.3317, 0.9981], ["Ga", 0.8299, 0.6638, 0.9997], ["Ga", 0.8304, 0.1595, 0.0], ["N", 0.1724, 0.6661, 0.0118], ["N", 0.3291, 0.9953, 0.0119], ["N", 0.1688, 0.1653, 0.0142], ["N", 0.3342, 0.5003, 0.0127], ["N", 0.5013, 0.8342, 0.0127], ["N", 0.5043, 0.332, 0.0134], ["N", 0.6659, 0.6649, 0.0141], ["N", 0.8369, 0.9978, 0.0138], ["N", 0.6653, 0.163, 0.0126], ["N", 0.8353, 0.4989, 0.0136], ["N", 0.001, 0.8313, 0.0122], ["N", 0.9987, 0.3304, 0.0131], ["Ga", 0.1682, 0.6676, 0.0535], ["Ga", 0.3326, 0.9986, 0.0533], ["Ga", 0.1669, 0.1645, 0.0553], ["Ga", 0.3353, 0.5025, 0.0548], ["Ga", 0.5001, 0.8344, 0.0538], ["Ga", 0.5012, 0.3329, 0.0542], ["Ga", 0.6674, 0.6669, 0.0547], ["Ga", 0.834, 0.9996, 0.0545], ["Ga", 0.6652, 0.1659, 0.0538], ["Ga", 0.8327, 0.4996, 0.0542], ["Ga", 0.0006, 0.8329, 0.0536], ["Ga", 0.998, 0.3331, 0.055], ["N", 0.0, 0.5, 0.0681], ["N", 0.1667, 0.8333, 0.0681], ["N", 0.0, 0.0, 0.0681], ["N", 0.1667, 0.3333, 0.0681], ["N", 0.3333, 0.6667, 0.0681], ["N", 0.3333, 0.1667, 0.0681], ["N", 0.5, 0.5, 0.0681], ["N", 0.6667, 0.8333, 0.0681], ["N", 0.5, 0.0, 0.0681], ["N", 0.6667, 0.3333, 0.0681], ["N", 0.8333, 0.6667, 0.0681], ["N", 0.8333, 0.1667, 0.0681], ["Ga", 0.0, 0.5, 0.1093], ["Ga", 0.1667, 0.8333, 0.1093], ["Ga", 0.0, 0.0, 0.1093], ["Ga", 0.1667, 0.3333, 0.1093], ["Ga", 0.3333, 0.6667, 0.1093], ["Ga", 0.3333, 0.1667, 0.1093], ["Ga", 0.5, 0.5, 0.1093], ["Ga", 0.6667, 0.8333, 0.1093], ["Ga", 0.5, 0.0, 0.1093], ["Ga", 0.6667, 0.3333, 0.1093], ["Ga", 0.8333, 0.6667, 0.1093], ["Ga", 0.8333, 0.1667, 0.1093], ["N", 0.1667, 0.6667, 0.1228], ["N", 0.3333, 1.0, 0.1228], ["N", 0.1667, 0.1667, 0.1228], ["N", 0.3333, 0.5, 0.1228], ["N", 0.5, 0.8333, 0.1228], ["N", 0.5, 0.3333, 0.1228], ["N", 0.6667, 0.6667, 0.1228], ["N", 0.8333, 1.0, 0.1228], ["N", 0.6667, 0.1667, 0.1228], ["N", 0.8333, 0.5, 0.1228], ["N", 0.0, 0.8333, 0.1228], ["N", 1.0, 0.3333, 0.1228], ["Ga", 0.1667, 0.6667, 0.164], ["Ga", 0.3333, 1.0, 0.164], ["Ga", 0.1667, 0.1667, 0.164], ["Ga", 0.3333, 0.5, 0.164], ["Ga", 0.5, 0.8333, 0.164], ["Ga", 0.5, 0.3333, 0.164], ["Ga", 0.6667, 0.6667, 0.164], ["Ga", 0.8333, 1.0, 0.164], ["Ga", 0.6667, 0.1667, 0.164], ["Ga", 0.8333, 0.5, 0.164], ["Ga", 0.0, 0.8333, 0.164], ["Ga", 1.0, 0.3333, 0.164], ["N", 0.0, 0.5, 0.1775], ["N", 0.1667, 0.8333, 0.1775], ["N", 0.0, 0.0, 0.1775], ["N", 0.1667, 0.3333, 0.1775], ["N", 0.3333, 0.6667, 0.1775], ["N", 0.3333, 0.1667, 0.1775], ["N", 0.5, 0.5, 0.1775], ["N", 0.6667, 0.8333, 0.1775], ["N", 0.5, 0.0, 0.1775], ["N", 0.6667, 0.3333, 0.1775], ["N", 0.8333, 0.6667, 0.1775], ["N", 0.8333, 0.1667, 0.1775], ["Ga", 0.0, 0.5, 0.2187], ["Ga", 0.1667, 0.8333, 0.2187], ["Ga", 0.0, 0.0, 0.2187], ["Ga", 0.1667, 0.3333, 0.2187], ["Ga", 0.3333, 0.6667, 0.2187], ["Ga", 0.3333, 0.1667, 0.2187], ["Ga", 0.5, 0.5, 0.2187], ["Ga", 0.6667, 0.8333, 0.2187], ["Ga", 0.5, 0.0, 0.2187], ["Ga", 0.6667, 0.3333, 0.2187], ["Ga", 0.8333, 0.6667, 0.2187], ["Ga", 0.8333, 0.1667, 0.2187], ["N", 0.1667, 0.6667, 0.2321], ["N", 0.3333, 1.0, 0.2321], ["N", 0.1667, 0.1667, 0.2321], ["N", 0.3333, 0.5, 0.2321], ["N", 0.5, 0.8333, 0.2321], ["N", 0.5, 0.3333, 0.2321], ["N", 0.6667, 0.6667, 0.2321], ["N", 0.8333, 1.0, 0.2321], ["N", 0.6667, 0.1667, 0.2321], ["N", 0.8333, 0.5, 0.2321], ["N", 0.0, 0.8333, 0.2321], ["N", 1.0, 0.3333, 0.2321], ["H", 0.3333, 1.0, 0.2536], ["H", 0.1667, 0.1667, 0.2536], ["H", 0.3333, 0.5, 0.2536], ["H", 0.5, 0.8333, 0.2536], ["H", 0.6667, 0.6667, 0.2536], ["H", 0.6667, 0.1667, 0.2536], ["H", 0.8333, 0.5, 0.2536], ["H", 0.0, 0.8333, 0.2536], ["H", 1.0, 0.3333, 0.2536], ["Ga", 0.1452, 0.4248, 0.8848], ["Ga", 0.4521, 0.8599, 0.855], ["O", 0.2342, 0.4444, 0.7071], ["O", 0.8382, 0.8913, 0.8021], ["Er", 0.7785, 0.7825, 0.8849], ["Ga", 0.5258, 0.1029, 0.7003], ["O", 0.8903, 0.3654, 0.6934], ["O", 0.818, 0.0465, 0.7474], ["O", 0.7053, 0.3529, 0.8452], ["O", 0.9831, 0.4981, 0.629], ["O", 0.1162, 0.2719, 0.8623], ["Er", 0.4367, 0.6052, 0.7274], ["O", 0.6972, 0.5298, 0.6826], ["Er", 0.9646, 0.8329, 0.8276], ["Er", 0.8797, 0.5389, 0.8664], ["O", 0.4145, 0.4539, 0.8415], ["O", 0.3897, 0.3554, 0.6786], ["O", 0.6104, 0.6399, 0.9129], ["Ga", 0.6979, 0.6206, 0.7661], ["O", 0.9889, 0.656, 0.6765], ["Er", 0.9663, 0.9972, 0.7669], ["O", 0.4453, 0.8941, 0.8931], ["O", 0.6464, 0.0262, 0.6813], ["O", 0.3762, 0.6827, 0.9574], ["O", 0.2211, 0.6384, 0.6779], ["Er", 0.2207, 0.2361, 0.7109], ["O", 0.8299, 0.1435, 0.9613], ["Ga", 0.9628, 0.6312, 0.9459], ["Er", 0.0056, 0.8494, 0.652], ["Er", 0.8286, 0.158, 0.7104], ["Er", 0.9653, 0.552, 0.7781], ["O", 0.0045, 0.0196, 0.6293], ["O", 0.4028, 0.0117, 0.7691], ["O", 0.8189, 0.6456, 0.9611], ["O", 0.3116, 0.6628, 0.6302], ["O", 0.8455, 0.9728, 0.9097], ["O", 0.6796, 0.8342, 0.9618], ["Er", 0.4153, 0.8305, 0.6673], ["Er", 0.0756, 0.5222, 0.7121], ["Er", 0.5249, 0.1241, 0.891], ["O", 0.3482, 0.6732, 0.8396], ["O", 0.9939, 0.7815, 0.8746], ["O", 0.0516, 0.6777, 0.7388], ["Er", 0.8598, 0.6853, 0.7117], ["Ga", 0.1566, 0.634, 0.8343], ["Er", 0.2284, 0.248, 0.8287], ["O", 0.7559, 0.6322, 0.8494], ["O", 0.4261, 0.2428, 0.8058], ["O", 0.595, 0.7852, 0.8605], ["O", 0.0194, 0.3112, 0.9111], ["Ga", 0.1237, 0.6488, 0.6471], ["O", 0.4751, 0.7718, 0.7541], ["O", 0.6695, 0.8547, 0.6306], ["O", 0.0679, 0.5187, 0.8649], ["Ga", 0.478, 0.3104, 0.6468], ["Ga", 0.6828, 0.0221, 0.6431], ["O", 0.8477, 0.1682, 0.6305], ["O", 0.159, 0.5521, 0.7983], ["Er", 0.8949, 0.137, 0.8791], ["O", 0.4688, 0.9863, 0.9589], ["O", 0.3245, 0.5435, 0.8951], ["O", 0.5105, 0.9882, 0.6308], ["O", 0.9873, 0.6342, 0.8214], ["Ga", 0.0129, 0.1743, 0.6466], ["Ga", 0.4378, 0.6004, 0.8648], ["O", 0.2721, 0.9953, 0.9041], ["Er", 0.6646, 0.6865, 0.657], ["Ga", 0.5321, 0.6715, 0.9443], ["Ga", 0.5442, 0.3933, 0.7036], ["Er", 0.3342, 0.8324, 0.9334], ["O", 0.7822, 0.1099, 0.8396], ["O", 0.1556, 0.3344, 0.6306], ["O", 0.6677, 0.1843, 0.7913], ["O", 0.1221, 0.0346, 0.7317], ["O", 0.0066, 0.4034, 0.7526], ["O", 0.8793, 0.9469, 0.8546], ["Er", 0.8493, 0.3113, 0.9344], ["Ga", 0.6785, 0.1882, 0.8295], ["O", 0.122, 0.9153, 0.7877], ["Ga", 0.7336, 0.9242, 0.8291], ["O", 0.6852, 0.334, 0.9597], ["O", 0.8333, 0.6889, 0.6296], ["O", 0.6095, 0.5591, 0.73], ["O", 0.4257, 0.2614, 0.7294], ["Er", 0.6304, 0.4597, 0.9335], ["O", 0.6477, 0.3512, 0.6283], ["O", 0.9952, 0.4942, 0.9611], ["O", 0.1378, 0.7858, 0.9567], ["O", 0.8561, 0.769, 0.7526], ["O", 0.332, 0.1924, 0.9623], ["O", 0.3175, 0.4839, 0.7635], ["O", 0.0114, 0.0216, 0.9604], ["O", 0.1832, 0.0371, 0.843], ["Er", 0.5997, 0.4609, 0.8241], ["O", 0.3313, 0.1679, 0.6297], ["O", 0.8509, 0.8199, 0.6824], ["O", 0.4925, 0.4983, 0.6318], ["O", 0.4763, 0.2823, 0.9075], ["O", 0.4892, 0.684, 0.6811], ["O", 0.5679, 0.8829, 0.8085], ["Er", 0.2112, 0.9116, 0.7449], ["O", 0.5699, 0.261, 0.6797], ["Ga", 0.1355, 0.3918, 0.7758], ["Er", 0.6124, 0.9916, 0.7669], ["Er", 0.3277, 0.0143, 0.8121], ["Ga", 0.1789, 0.9119, 0.8717], ["O", 0.0193, 0.1717, 0.6849], ["Er", 0.8103, 0.4408, 0.6604], ["Ga", 0.8428, 0.9914, 0.9472], ["O", 0.7316, 0.4743, 0.7772], ["O", 0.7365, 0.1947, 0.8975], ["O", 0.5009, 0.0549, 0.8456], ["O", 0.5066, 0.51, 0.9622], ["O", 0.8555, 0.5266, 0.9137], ["O", 0.165, 0.8174, 0.6304], ["Er", 0.4218, 0.6595, 0.7951], ["Er", 0.3076, 0.4954, 0.6604], ["O", 0.105, 0.2238, 0.7901], ["Er", 0.5464, 0.2486, 0.7663], ["Er", 0.2669, 0.1699, 0.9235], ["O", 0.5827, 0.6052, 0.7941], ["O", 0.2504, 0.8328, 0.845], ["O", 0.3602, 0.9393, 0.7004], ["O", 0.6369, 0.1535, 0.7317]]}, "definitions": "The barrier for holes is the channel's valence edge less the insulator's, and that for electrons is the insulator's conduction edge less the channel's. By our own rule, the glass's valence edge passes over one filled level for every 20 anions, which in oxides usually puts it 0.2 to 0.7 eV under the highest, and with nitrogen can put it further. Its conduction edge passes over up to as many empty levels that are spread over fewer than ten atoms.", "run_times": ["r²SCAN and HSE06 on the channel's crystal in our DFT code (4 atoms): 11 s on 16 vCPUs (Intel Xeon).", "melt, quench and vibrations of the glass with PET-MAD, 6 runs (105 atoms): 1,356 to 2,950 s each on 4 vCPUs (AMD EPYC, Intel Xeon).", "r²SCAN relaxation of the glass in our DFT code, 6 runs (105 atoms): 217 to 968 s each on 16 vCPUs (AMD EPYC).", "levels of the glass in our DFT code, once with HSE06 and twice with dielectric-dependent PBE0, 6 runs (105 atoms): 283 to 918 s each on 16 vCPUs (AMD EPYC, Intel Xeon).", "melt and quench of the insulator on the channel with PET-MAD, 10 runs (292 atoms): 757 to 2,540 s each on 16 vCPUs (AMD EPYC, Intel Xeon).", "r²SCAN relaxation of the stack in our DFT code, 10 runs (382 atoms): 482 to 837 s each on 16 vCPUs (AMD EPYC, Intel Xeon)."]}